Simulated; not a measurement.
{"formula": "C3H8CaNO7P", "space_group": "P2_1", "property": "Seebeck coefficient against doping and temperature", "of": {"carriers": "holes"}, "method": {"name": "Boltzmann equation at a constant relaxation time, on r²SCAN's bands with spin–orbit coupling and without rVV10", "program": "The DFT code and BoltzTraP2 26.3.1", "known_error": "In our only tests with gaps over 1 eV in r²SCAN, on three oxides and TiCoSb, whose gaps reach 2.2 eV, it fell short of all 14 measured coefficients, typically by a third. Our checks add no k-points between the lines that a note describes, so a value can occasionally be off by several times what they show, above all where many bands cross near an edge, as in a supercell."}, "notes": ["Each mass is that of one parabolic band with as many holes and the same conductivity or Seebeck coefficient.", "While one sign of carrier conducts, the coefficient depends on how the relaxation time changes with energy, and not on its length. The second set of values has scattering in proportion to the density of states, which in doped crystals missed measurements by more, nearly always falling short, and sometimes had the wrong sign.", "Doping only moves the Fermi level in the static crystal's bands, which is crude at 10²¹ per cm³. Phonon drag and polarons are left out, and whether the crystal can be so doped or so heated isn't calculated.", "The remaining notes are on the crystal's structure and ground state.", "The gap in r²SCAN+rVV10 is typically 20 to 30% too narrow, by our tests."], "caution": "Some of these results are doubtful; see the notes after them.", "structure": {"cell": {"a": 5.49, "b": 12.517, "c": 5.684, "beta": 104.91}, "sites": [["Ca", "2a", 0.0508, -0.0031, 0.0412], ["C", "2a", 0.1359, 0.2407, 0.8341], ["C", "2a", 0.2191, 0.207, 0.6104], ["C", "2a", 0.4935, 0.7141, 0.3301], ["P", "2a", 0.367, 0.5508, 0.5766], ["O", "2a", 0.0513, 0.3326, 0.8406], ["O", "2a", 0.1659, 0.1728, 0.0028], ["O", "2a", 0.1805, 0.5026, 0.3567], ["O", "2a", 0.2754, 0.5518, 0.8062], ["O", "2a", 0.3617, 0.9298, 0.8511], ["O", "2a", 0.3738, 0.0002, 0.3904], ["O", "2a", 0.3921, 0.6784, 0.5245], ["N", "2a", 0.0943, 0.2749, 0.3998], ["H", "2a", 0.0973, 0.7713, 0.6231], ["H", "2a", 0.1309, 0.2431, 0.2411], ["H", "2a", 0.1591, 0.125, 0.5643], ["H", "2a", 0.1466, 0.3548, 0.4194], ["H", "2a", 0.3622, 0.9512, 0.6845], ["H", "2a", 0.434, 0.7972, 0.2963], ["H", "2a", 0.417, 0.6678, 0.1638], ["H", "2a", 0.5106, 0.9636, 0.9568]], "relaxed_in": "r²SCAN+rVV10", "starting_structure": "a measured one from the Crystallography Open Database"}, "values": {"net_doping_per_cm3": [1e+18, 1e+19, 1e+20, 1e+21], "seebeck_coefficient_microvolt_per_K": {"300 K": [752, 553, 355, 155], "600 K": [788, 589, 391, 188], "900 K": [811, 612, 414, 213]}, "seebeck_coefficient_with_scattering_by_density_of_states_microvolt_per_K": {"300 K": [732, 533, 334, 133], "600 K": [781, 583, 384, 184], "900 K": [812, 614, 415, 216]}, "seebeck_coefficient_by_axis_microvolt_per_K": {"best conducting": {"300 K": [751, 552, 354, 154], "600 K": [784, 586, 387, 184], "900 K": [802, 604, 405, 202]}, "second": {"300 K": [755, 556, 358, 156], "600 K": [796, 598, 399, 199], "900 K": [830, 631, 433, 234]}, "third": {"300 K": [null, null, null, null], "600 K": [null, null, null, null], "900 K": [null, null, null, null]}}, "conductivity_over_relaxation_time_1e18_per_ohm_m_s": {"300 K": [0.0029, 0.029, 0.29, 2.6], "600 K": [0.0017, 0.017, 0.17, 1.5], "900 K": [0.0012, 0.012, 0.12, 1.1]}, "conductivity_over_relaxation_time_by_axis_1e18_per_ohm_m_s": {"best conducting": {"300 K": [0.0069, 0.069, 0.68, 6.1], "600 K": [0.0041, 0.041, 0.4, 3.6], "900 K": [0.0027, 0.027, 0.27, 2.4]}, "second": {"300 K": [0.0017, 0.017, 0.17, 1.5], "600 K": [0.001, 0.01, 0.1, 0.93], "900 K": [0.00076, 0.0076, 0.075, 0.7]}, "third": {"300 K": [null, null, null, null], "600 K": [null, null, null, null], "900 K": [null, null, null, null]}}, "fermi_level_below_the_valence_band_top_eV": {"300 K": [-0.18, -0.12, -0.06, 0.01], "600 K": [-0.41, -0.29, -0.17, -0.04], "900 K": [-0.64, -0.47, -0.29, -0.1]}, "conductivity_mass_in_electron_masses": {"300 K": [9.8, 9.8, 9.9, 11], "600 K": [16, 16, 16, 18], "900 K": [24, 24, 24, 26]}, "seebeck_mass_in_electron_masses": {"300 K": [7.4, 7.4, 7.3, 6.4], "600 K": [4.9, 4.9, 4.8, 4.3], "900 K": [3.9, 3.9, 3.9, 3.6]}, "highest_power_factor_over_relaxation_time_1e10_W_per_m_K2_s": {"300 K": 6.4, "600 K": 5.5, "900 K": 4.9}, "doping_at_that_power_factor_per_cm3": {"300 K": 7e+20, "600 K": 9e+20, "900 K": 1e+21}, "seebeck_coefficient_at_that_power_factor_microvolt_per_K": {"300 K": 192, "600 K": 202, "900 K": 213}, "gap_of_these_bands_eV": 5.41}, "ground_state": {"method": "r²SCAN+rVV10", "program": "dft", "energy_above_hull_meV_per_atom": 98, "magnetic_order": "none"}, "notes_on_the_results": {"notes": ["The holes are so heavy that they may hop rather than move in bands, which the calculation assumes.", "The bands have a gap of 5.41 eV, against a gap of 5.41 eV without spin–orbit coupling.", "The sums count the calculated bands' states within 1.2 eV of the band edges, with BoltzTraP2's limit on the Fermi function's argument (fd._FD_XMAX) set to 60. For the second set, our script finds the mean squared velocity at each energy in bins of 0.005 meV, on up to eight randomly shifted k-meshes.", "BoltzTraP2 interpolated the bands from 261 k-points that symmetry leaves distinct, and misses further points near the edges by about 1 meV. The crystal's lattice planes lie up to 12.5 Å apart, so each k-point near a band edge was put on a line of 16 across the zone, at right angles to those planes. As a check, the sums were repeated with lines of half as many, and with a Fourier series that is smoother from one line to the next, each time with other random shifts. That changes the given tables of Seebeck coefficients and conductivities by 2% or less, with a coefficient's size taken as at least 86 μV/K and at most 500. Any that it changes by over 5%, or doesn't give, is null, as is an axis's coefficient wherever its conductivity is. So is any mass or power factor that rests on one, or itself changes by over 10%, or whose best doping isn't settled.", "The values without an axis are for grains of all orientations side by side. In so low a symmetry the axes are the conductivity's principal ones, which are found anew at each doping and temperature. It can conduct under 5% as well along the third as it does at best, so the coefficient there is of little use.", "The highest power factor is sought among the dopings of 10¹⁷ to 10²¹ per cm³ that give the coefficient the carriers' own sign, and leave the Fermi level within 0.5 eV of the gap. At 900 K it is still rising at one of those limits."]}, "run_times": {"this_property": ["r²SCAN single point (42 atoms, 24 k-points): 29 s on 4 vCPUs (AMD EPYC).", "r²SCAN single point (42 atoms, 96 k-points): 25 s on 16 vCPUs (AMD EPYC).", "r²SCAN single point with band energies, 3 runs (42 atoms, 24 k-points): from 12 s (bands at 10 k-points) to 37 s (bands at 87 k-points) on 16 vCPUs (AMD EPYC), summing to 69 s.", "r²SCAN+SOC single point with band energies, 2 runs (42 atoms, 24 k-points): 1.9 min (bands at 49 k-points) and 1.9 min (bands at 38 k-points) on 16 vCPUs (Intel Xeon).", "r²SCAN+SOC single point with band energies (42 atoms, 24 k-points, bands at 220 k-points): 29 min on 16 vCPUs (Intel Xeon).", "BoltzTraP2, band interpolation and Boltzmann transport, 3 runs (42 atoms, 32 bands): from 50 s (145 irreducible k-points) to 71 s (261 irreducible k-points) on 4 vCPUs (AMD EPYC), summing to 3.1 min.", "Together these used 9.3 vCPU-hours."]}}